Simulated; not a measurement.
{"property": "formation energy and charge levels of a defect in a 2D semiconductor or insulator", "host": "monolayer PtSe₂ (1T)", "formula": "PtSe2", "defect": "Ga on a site of Pt", "symbol": "Ga_Pt", "series": ["Atoms on a site of Pt, in monolayer PtSe₂, with what is put in changing", "Monolayers with Ga on the site of a cation, with the host changing"], "method": "Plane-wave PAW DFT in our DFT code, on a free-standing monolayer that repeats only in its plane, with no symmetry and no vibrations. r²SCAN+rVV10 made 53 rough relaxations in a cell of 36 sites at one k-point, from different sites, remade bonds, random moves and net spins, and from the lowest neutral shapes among 120 relaxations in a learned potential. The search had no starts from the learned potential PET-MAD. In 3,051 other cases its starts gave a neutral form over 0.1 eV (4% of a typical gap) below the other first starts' in 1.0%, and such a form of another defect in 2.4%. That test covered only neutral states. r²SCAN+rVV10 relaxed the lowest few at each charge in the main cell of 75 sites at Γ, and HSE06, which has no dispersion here, relaxed the lowest few of those, and each charge's shape at the next. r²SCAN+rVV10 also tried HSE06's lowest. rev-vdW-DF2 relaxed only r²SCAN+rVV10's lowest, or failing that HSE06's. Each of these three functionals has its own lattice, which is held. Forces were brought under 0.025 eV/Å. The charges from −2 to +2 were tried. The screened hybrid is a single point on HSE06's structure. It is r²SCAN with a share of exact exchange that follows the sheet's calculated screening, from 6% at short range to 100% at long range. Spin–orbit coupling is only in the values that name it, which are single points with any moment along the normal. Each listed charge's lowest state in the main cell was tested by our DFT code's search for lower electronic states. A charged cell is corrected to a lone defect by our own form of the dielectric-slab correction (after Komsa and others, Phys. Rev. X 4, 031044), with r²SCAN+rVV10's static polarisabilities and the far atoms' potentials.", "lab_check_and_known_error": "This kind missed its lab check for levels, sites and ionisation energies, and passed it for the type of doping. The levels were measured by tunnelling in Mo and W dichalcogenides on substrates, while these sheets are free, and are themselves uncertain by 0.1 to 0.35 eV. With spin–orbit shifts added, HSE06's one-electron levels missed 21 measured depths by 0.30 eV on average (14% of the gap, against a mark of 10%), mostly by being shallower, and ordered 87% of clearly different pairs rightly. Its charge transition levels missed 12 by 0.29 eV (15%), the screened hybrid's by 0.27 (14%), and both ordered only 55% rightly. HSE06 had the measured type of doping in 24 of 26 cases, and the site, shape or spin in 10 of 14, some of them measured on thicker crystals, and two hosts' ionisation energies missed by 3% on average. Before doubtful measurements were set aside those were 25 of 29, 10 of 15 and, for three hosts, 6%. No formation energy was checked against a measurement. In r²SCAN+rVV10, and mostly in Mo and W dichalcogenides, a cell about twice as large moved formation energies and levels by 0.02 eV on average (under 1% of the mean energy or gap), though a shallow carrier's can move by 0.2. In that functional VASP repeated 49 formation energies to 0.02 eV on average (0.7% of their mean size), and 99 levels to under 0.01 eV (0.3% of the gap). In 59 cases from across this kind, a search with three times the starts found an HSE06 state that was over 0.1 eV lower (4% of a typical gap) at 10 of 195 charges, by up to 0.85 eV, though at none in a Mo or W dichalcogenide.", "definitions": "A defect counts as named while its guests stay near their sites and no other atom leaves its own by most of a bond. Other defects of the same atoms, such as swaps, weren't searched in full. Charge transition levels are thermodynamic, between the lowest shapes and spins found at each charge, and include the weakly screened energy of charging a sheet in vacuum. Of the band gaps, only the screened hybrid's and G₀W₀'s have that energy too, so a level just beyond another method's edge (a negative depth) can be inside a free sheet's gap. The screened hybrid's depths can be a few tenths of an eV too large, as its gap is mostly wider than G₀W₀'s and lacks spin–orbit coupling. A substrate or a dielectric would narrow the gap, and make donors and acceptors shallower. A carrier spreads over the cell if its mean weight on the outer half of the atoms is over 60% of that on all. A charge that is only such a carrier isn't counted, and a method that doesn't hold a charge has no value for its levels. A defect that is positive at mid-gap acts as a donor, and one that is negative as an acceptor, while a neutral one may still be a deep trap. There two charges are given where a level lies within 0.1 eV, and a neutral defect's spread carrier counts as given up. The screening length is 2π times the in-plane polarisability. One-electron levels are Kohn–Sham eigenvalues above that method's valence band, aligned by the far atoms with no charge correction. They're among the ten bands on either side of the last filled one, less those that spread over the cell. Without spin or spin–orbit coupling each holds two electrons. HSE06's solid reservoirs have r²SCAN+rVV10's cells, which are scaled to its own minimum unless they hold layers, chains or molecules. In a limit that is rich in one of the host's elements, the monolayer sets the other's, and no further compound is considered. A method in which the monolayer is unstable against its elements has no such limits. Heights count from the bent sheet, and nearest atoms are in Å from the defect's middle, with z along the normal. Moments are Hirshfeld's. A small v is a vacancy.", "notes": ["HSE06 suits metals poorly, so its formation energies that rest on metallic Pt are less sure, though the levels don't rest on that. In HSE06, r²SCAN+rVV10 and rev-vdW-DF2 that metal has a cohesion of about 4.9, 6.1 and 5.9 eV an atom.", "Ga_Pt(+1) is counted, in r²SCAN+rVV10 and the runs that start from it, with another shape. There: One Ga lies 0.27 Å along the normal from a site of Pt, with 6 Se at 2.51, 2.53 (×2), 2.67 (×2) and 2.78 Å.", "At the charge +2, HSE06 didn't hold a further hole at the defect.", "At the charge -2, r²SCAN+rVV10 didn't hold a further electron at the defect."], "host_values": {"lattice_constants_Å": {"HSE06": [3.692], "r²SCAN+rVV10": [3.684], "rev-vdW-DF2": [3.719]}, "bonds_in_HSE06_Å": {"Pt–Se": [2.5]}, "band_gap_eV": {"HSE06": 1.98, "screened hybrid": 2.47, "r²SCAN+rVV10": 1.57, "rev-vdW-DF2": 1.3, "r²SCAN+rVV10 with spin–orbit coupling": 1.4, "G₀W₀ from r²SCAN, on HSE06's structure": 2.35}, "valence_band_from_the_vacuum_eV": {"HSE06": -6.13, "screened hybrid": -6.44, "r²SCAN+rVV10": -5.95, "rev-vdW-DF2": -5.86, "r²SCAN+rVV10 with spin–orbit coupling": -5.75}, "static_screening_length_in_r²SCAN+rVV10_Å": 45.9, "formation_energy_eV_per_formula_unit": {"HSE06": -1.55, "r²SCAN+rVV10": -1.06, "rev-vdW-DF2": -0.88}}, "formation_energy_when_neutral_eV": {"caution": "Some of these results are doubtful; see the notes after them.", "from solid Ga (Cmce) and fcc Pt": {"HSE06": 0.73, "r²SCAN+rVV10": 0.35, "rev-vdW-DF2": 0.32}, "on the two limits": "They are lower bounds, since a guest's own compounds with the host's elements may form first, which can raise them by several eV.", "Pt-rich, with Ga from solid Ga (Cmce)": {"HSE06": 0.73, "r²SCAN+rVV10": 0.35, "rev-vdW-DF2": 0.32}, "Se-rich, with Ga from solid Ga (Cmce)": {"HSE06": -0.82, "r²SCAN+rVV10": -0.72, "rev-vdW-DF2": -0.55}, "notes_on_the_results": {"caution": ["The defect overlaps its images, so this value depends on the cell's size. In r²SCAN+rVV10 it moves by +0.13 eV from Γ to the zone's boundary."]}}, "charge_with_the_Fermi_level_at_mid_gap": {"HSE06": "-1", "screened hybrid": "-1", "r²SCAN+rVV10": "-1", "rev-vdW-DF2": "-1"}, "charges_stable_within_the_gap": {"HSE06": [0, -1], "screened hybrid": [1, 0, -1]}, "charge_transition_levels": [{"transition": "(+1/0)", "caution": "Some of these results are doubtful; see the notes after them.", "from_the_vacuum_eV": {"HSE06": -6.29, "screened hybrid": -6.29, "r²SCAN+rVV10": -6.23, "rev-vdW-DF2": -6.14}, "above_the_valence_band_eV": {"HSE06": -0.15, "screened hybrid": 0.15, "r²SCAN+rVV10": -0.28, "rev-vdW-DF2": -0.28}, "below_the_conduction_band_eV": {"HSE06": 2.13, "screened hybrid": 2.32, "r²SCAN+rVV10": 1.85, "rev-vdW-DF2": 1.58}, "notes_on_the_results": {"caution": ["At the charge +1, r²SCAN+rVV10 has another shape or spin than HSE06, and rev-vdW-DF2 starts from that."]}}, {"transition": "(0/-1)", "from_the_vacuum_eV": {"HSE06": -5.59, "screened hybrid": -5.58, "r²SCAN+rVV10": -5.51, "rev-vdW-DF2": -5.43, "r²SCAN+rVV10 with spin–orbit coupling": -5.41}, "above_the_valence_band_eV": {"HSE06": 0.55, "screened hybrid": 0.86, "r²SCAN+rVV10": 0.44, "rev-vdW-DF2": 0.43, "r²SCAN+rVV10 with spin–orbit coupling": 0.34}, "below_the_conduction_band_eV": {"HSE06": 1.43, "screened hybrid": 1.61, "r²SCAN+rVV10": 1.13, "rev-vdW-DF2": 0.88, "r²SCAN+rVV10 with spin–orbit coupling": 1.05}}], "agreement_of_the_methods": "HSE06, r²SCAN+rVV10 and rev-vdW-DF2 agree on the sign of the formation energy from the elements, and span 0.41 eV, or 56% of the largest. HSE06, screened hybrid, r²SCAN+rVV10 and rev-vdW-DF2 agree on its charge at mid-gap. From the vacuum, the 4 functionals' (+1/0) levels span 0.15 eV, or 8% of HSE06's gap. From the vacuum, the 4 functionals' (0/-1) levels span 0.16 eV, or 8% of HSE06's gap.", "states": [{"charge": 1, "method": "HSE06", "net_spin_μB": 2, "structure": "One Ga lies 0.61 Å along the normal and 0.28 Å sideways from a site of Pt, with 4 Se at 2.44 (×2), 2.48 and 2.50 Å. From it, that site's other neighbours are 2 Se at 3.23 Å.", "largest_moments_μB": ["Se 0.62", "Se 0.62", "Se 0.13", "Se 0.07", "Pt 0.05", "Pt 0.05"], "Bader_charges_e": ["Ga +1.07"], "one_electron_levels_in_the_gap_eV": {"HSE06": ["0.60: down, empty, 86% on Se, 12% on Pt", "0.76: down, empty, 83% on Se, 15% on Pt"]}, "charge_correction_eV": 0.73, "nearest_atoms": ["Ga 0.00 0.00 -0.67", "Se -1.50 -0.87 1.12", "Se 0.28 -2.23 -1.61", "Se -1.80 1.36 -1.61", "Se 2.08 1.20 -1.26", "Se 0.18 2.47 1.38", "Se 2.23 -1.08 1.39", "Pt -1.58 -3.06 -0.13", "Pt -3.44 0.16 -0.13", "Pt 3.92 0.11 0.06", "Pt 2.05 3.34 0.06", "Pt -1.61 3.35 -0.06", "Pt 2.09 -3.06 -0.06"]}, {"charge": 0, "method": "HSE06", "net_spin_μB": 1, "structure": "One Ga lies 0.23 Å along the normal and 0.20 Å sideways from a site of Pt, with 5 Se at 2.46, 2.56 (×2) and 2.58 (×2) Å. From it, that site's other neighbours are 1 Se at 3.04 Å.", "largest_moments_μB": ["Se 0.55", "Se 0.05", "Se 0.05"], "Bader_charges_e": ["Ga +1.11"], "one_electron_levels_in_the_gap_eV": {"HSE06": ["0.57: down, empty, 84% on Se, 13% on Pt"], "r²SCAN+rVV10 with spin–orbit coupling": ["0.12: empty"]}, "nearest_atoms": ["Ga 0.00 0.00 -0.27", "Se -1.84 1.06 -1.52", "Se 0.16 2.06 1.28", "Se -1.70 -1.17 1.28", "Se 0.20 -2.30 -1.36", "Se 2.10 0.98 -1.36", "Se 2.20 -1.27 1.41", "Pt -1.68 3.10 -0.07", "Pt -3.52 -0.09 -0.07", "Pt 2.01 3.07 -0.03", "Pt -1.65 -3.28 -0.03", "Pt 2.04 -3.29 0.03", "Pt 3.87 -0.12 0.03"], "next_states_found": [{"higher_by_eV": {"HSE06": 0.07}, "net_spin_μB": 1, "structure": "One Ga lies on a site of Pt, with 6 Se at 2.57 (×2), 2.61 (×3) and 2.63 Å."}]}, {"charge": -1, "method": "HSE06", "net_spin_μB": 0, "structure": "One Ga lies on a site of Pt, with 6 Se at 2.59 Å.", "Bader_charges_e": ["Ga +1.15"], "one_electron_levels_in_the_gap_eV": {"HSE06": [], "r²SCAN+rVV10 with spin–orbit coupling": []}, "charge_correction_eV": 0.77, "nearest_atoms": ["Ga 0.00 0.00 0.00", "Se 0.00 2.21 1.35", "Se 1.92 1.11 -1.35", "Se 1.92 -1.11 1.35", "Se 0.00 -2.21 -1.35", "Se -1.92 1.11 -1.35", "Se -1.92 -1.11 1.35", "Pt -1.84 3.19 0.00", "Pt 1.84 -3.19 0.00", "Pt 3.69 0.00 0.00", "Pt -1.84 -3.19 0.00", "Pt -3.68 0.00 0.00", "Pt 1.84 3.19 0.00"]}], "run_times": ["r²SCAN+rVV10 single point in our DFT code (36 atoms): 16 s on 4 vCPUs (AMD EPYC).", "r²SCAN+rVV10 rough relaxations of the search, up to eight in turn, in our DFT code, 16 runs (36 atoms): 20 to 768 s each on 4 vCPUs (AMD EPYC 9755).", "relaxations with a learned potential, and not DFT (36 atoms): 6 s on one shared H100.", "r²SCAN+rVV10 single point in our DFT code, 5 runs (75 atoms): 33 to 157 s each on 16 vCPUs (AMD EPYC, AMD EPYC 9755, Intel Xeon 6975P-C).", "r²SCAN+rVV10 relaxation in our DFT code, 8 runs (75 atoms): 94 to 698 s each on 16 vCPUs (AMD EPYC 9755, Intel Xeon 6975P-C).", "HSE06 single point in our DFT code (75 atoms): 15 s on one H200.", "HSE06 relaxation in our DFT code, 8 runs (75 atoms): 13 to 31 s each on one H100.", "HSE06 search for a lower electronic state in our DFT code, 4 runs (75 atoms): 24 to 33 s each on one H100.", "r²SCAN+rVV10 search for a lower electronic state in our DFT code, 5 runs (75 atoms): 208 to 1,153 s each on 16 vCPUs (AMD EPYC 9755, Intel Xeon 6975P-C).", "screened hybrid single point in our DFT code (75 atoms): 23 s on one H200.", "screened hybrid single point with a search for a lower electronic state in our DFT code, 3 runs (75 atoms): 42 to 95 s each on one H100.", "rev-vdW-DF2 single point in our DFT code (75 atoms): 21 s on 16 vCPUs (AMD EPYC).", "rev-vdW-DF2 relaxation with a search for a lower electronic state in our DFT code, 3 runs (75 atoms): 68 to 211 s each on 16 vCPUs (AMD EPYC 9755, Intel Xeon 6975P-C).", "r²SCAN+rVV10 spin–orbit single point in our DFT code (75 atoms): 12 s on one H100.", "r²SCAN+rVV10 spin–orbit single point with a search for a lower electronic state in our DFT code, 3 runs (75 atoms): 19 to 44 s each on one H100."]}